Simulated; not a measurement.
{"formula": "Cu2TiAl", "space_group": "Fm-3m", "property": "plasma frequency and Fermi velocity", "method": {"name": "r²SCAN", "program": "The DFT code and BoltzTraP2 26.3.1", "known_error": "In our tests on 28 metals, its plasma frequencies missed the measured ones by 13% in the median and were mostly too high, most of all in the magnets Fe and FeSn, at 1.7 and 2.6 times the measured."}, "notes": ["BoltzTraP2 interpolated the bands from 145 irreducible k-points. The sums over the Fermi surface are at 300 K, without spin–orbit coupling. The plasma frequency is Drude's, unscreened. All electrons are taken to have one mean free path λ, which isn't calculated. Correlations that make electrons heavier are left out."], "structure": {"cell": {"a": 5.98}, "sites": [["Cu", "8c", 0.25, 0.25, 0.25], ["Ti", "4a", 0, 0, 0], ["Al", "4b", 0.5, 0.5, 0.5]], "relaxed_in": "r²SCAN", "starting_structure": "a measured one from the Crystallography Open Database"}, "values": {"plasma_frequency_eV": 4.88, "rms_fermi_velocity_1e5_m_per_s": 5.53, "resistivity_times_mean_free_path_1e-16_ohm_m2": 11.5}, "ground_state": {"method": "r²SCAN", "program": "dft", "energy_above_hull_meV_per_atom": 0, "magnetic_order": "none"}, "run_times": {"this_property": ["r²SCAN single point with band energies, 3 runs (4 atoms, 9×9×9 k-mesh): from 4 s (bands at 56 k-points) to 5 s (bands at 320 k-points) on 4 vCPUs, summing to 14 s.", "BoltzTraP2, band interpolation and Boltzmann transport, 2 runs (4 atoms, 3 bands): 6 s (56 irreducible k-points) and 7 s (145 irreducible k-points) on 4 vCPUs (Intel Xeon).", "Together these used 1.8 vCPU-minutes."]}}